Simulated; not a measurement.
{"formula": "Cs6ZnCoO5", "space_group": "Cm", "property": "effective masses", "method": {"name": "r²SCAN+U+rVV10 without spin–orbit coupling or phonons, as the bare bands' conductivity masses, averaged over each edge's carriers at 300 K", "program": "The DFT code and BoltzTraP2 26.3.1"}, "notes": ["A carrier's mass is the harmonic mean over directions.", "The distance to the next band is the least at one k-point, among the states within 0.1 eV of the edge.", "A density-of-states mass is that of one band with both spins which would hold as many carriers.", "The moments are held in their order, which a real crystal may have lost at 300 K. Another order, even of nearly the same energy, can halve or double a heavy mass.", "Values are capped at 50 mₑ. A heavier mass is only rough, and the interpolation's noise can make it far too light.", "These masses can depend strongly on the U, and with the same U two codes differed by a quarter in one of our tests. Real carriers in such a crystal may hop as small polarons, which are left out.", "Coordinates of k are in the reciprocal axes of the conventional cell.", "The remaining notes are on the crystal's structure and ground state.", "In our tests on oxides, the gap in r²SCAN with a U missed measured ones by 0.5 eV on average, and was about as often too wide as too narrow.", "r²SCAN+U+rVV10 can choose the wrong magnetic order, or give one to a crystal that really has none."], "caution": "Some of these results are doubtful; see the notes after them.", "values": {"electron_mass_mₑ": 0.43, "electron_masses_by_direction_mₑ": {"at 9° from [10−1]": 0.51, "across that direction": 0.4}, "electron_density_of_states_mass_mₑ": 0.27, "effective_density_of_conduction_states_at_300_K_per_cm3": 3.5e+18, "conduction_bottom_at": "Γ", "distance_to_the_next_conduction_band_of_its_spin_eV": 0.99, "distance_to_the_conduction_bottom_of_the_other_spin_eV": 0.15, "hole_mass_mₑ": "over 50", "hole_masses_by_direction_mₑ": {"at 12° from [10−1]": "over 50", "along b": "over 50", "at 13° from [101]": "over 50"}, "hole_density_of_states_mass_mₑ": 12, "effective_density_of_valence_states_at_300_K_per_cm3": 1e+21, "valence_top_at": "zone-boundary point k = (0, 1, 0.5)", "distance_to_the_next_valence_band_of_its_spin_eV": 0.38, "distance_to_the_valence_top_of_the_other_spin_eV": 0.2}, "structure": {"cell": {"a": 7.383, "b": 12.22, "c": 7.201, "beta": 95.94}, "sites": [["Cs", "2a", 0, 0, 0], ["Cs", "2a", 0.2881, 0, 0.6196], ["Cs", "4b", 0.1429, 0.2609, 0.3209], ["Cs", "4b", 0.1392, 0.2897, 0.8155], ["Zn", "2a", 0.8292, 0, 0.5087], ["Co", "2a", 0.4331, 0, 0.1362], ["O", "2a", 0.5965, 0, 0.366], ["O", "4b", 0.3472, 0.1315, 0.0449], ["O", "4b", 0.4407, 0.3677, 0.5911]], "relaxed_in": "r²SCAN+U+rVV10 (U = 2.3 eV on Co)", "starting_structure": "a calculated one from the Open Quantum Materials Database"}, "ground_state": {"method": "r²SCAN+U+rVV10", "program": "dft", "energy_above_hull_meV_per_atom": 8, "magnetic_order": "ferromagnetic", "kind_of_order_is_decided_in_this_method": false}, "notes_on_the_results": {"notes": ["Holes, whose edge lies at the zone-boundary point k = (0, 1, 0.5): 52 mₑ at 12° from [10−1], 84 along b and 140 at 13° from [101], with a harmonic mean of 78. Their density-of-states mass, that of one band with both spins which would hold as many carriers as all their valleys do, is 11.7 mₑ. At the edge's own wavevector, the next band of its spin lies 0.50 eV lower. Among the states within 0.1 eV of the edge, that vertical distance falls to about 0.38 eV. The other spin's edge lies about 0.20 eV lower.", "The remaining notes are on the crystal's structure and ground state.", "The magnetic order is undecided, since the lowest states are too close to rank with confidence. The spins lie 7.1 Å or more apart and hardly couple, so they would be paramagnetic at all but the lowest temperatures.", "The gap depends on the order: in r²SCAN+U+rVV10 and on the same k-points, another state, with opposed spins and no net moment, has a gap that is 0.08 eV wider."], "on_the_method": {"known_error": "We have no test on magnets or on bands as narrow as its holes', whose masses depend strongly on the functional and the U, and whose real carriers often hop as small polarons."}}, "run_times": {"this_property": ["r²SCAN+U+rVV10 single point with band energies, 6 runs (13 atoms, 128 k-points, spin-polarised): from 34 s (bands at 26 k-points) to 1.7 min (bands at 320 k-points) on 16 vCPUs (Intel Xeon), summing to 6.1 min.", "BoltzTraP2, band interpolation and Boltzmann transport (13 atoms, 6 bands, 277 irreducible k-points): 17 s on 4 vCPUs (AMD EPYC).", "Together these used 98 vCPU-minutes."]}}